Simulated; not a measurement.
{"formula": "MgPd5Au6", "space_group": "Immm", "property": "Bader charges", "method": {"name": "r²SCAN, with Bader's analysis of the density", "program": "our DFT code", "known_error": "In our tests on over 100 crystals, our DFT code's and VASP's mean charges of an element differed by 0.01 e in the median, and by about 0.3 e at most, in perchlorates, where our DFT code's match a calculation with all the electrons."}, "notes": ["Sites are numbered by element in the order of the structure's list, and are given only where an element's atoms differ by 0.05 e or more.", "A Bader charge is not an oxidation state: in a salt it's usually smaller, and in an alloy it also counts how the atoms share the space.", "Our own script averages the atoms' charges, and gives any maximum of the density on a bond between two like atoms of a non-metal or metalloid to those atoms.", "Electrons between the atoms, as in an electride, count as an atom's unless the density has a maximum there.", "The values leave out spin–orbit coupling."], "structure": {"cell": {"a": 4.08, "b": 7.859, "c": 12.174}, "sites": [["Mg", "2a", 0, 0, 0], ["Pd", "2d", 0.5, 0, 0.5], ["Pd", "4i", 0, 0, 0.331], ["Pd", "4j", 0.5, 0, 0.1608], ["Au", "4h", 0, 0.2455, 0.5], ["Au", "8l", 0, 0.252, 0.167]], "relaxed_in": "r²SCAN", "starting_structure": "a calculated one from the Alexandria database"}, "values": {"mean_charges_e": {"Mg": 1.65, "Pd": -0.03, "Au": -0.25}, "charges_of_unlike_sites_e": {"Pd1": 0.05, "Pd2": 0.06, "Pd3": -0.15, "Au1": -0.32, "Au2": -0.22}, "mean_basin_volumes_Å3": {"Mg": 5.4, "Pd": 15.8, "Au": 18.5}}, "ground_state": {"method": "r²SCAN", "program": "our DFT code", "energy_above_hull_meV_per_atom": 2, "magnetic_order": "none"}, "run_times": {"this_property": ["Our DFT code, r²SCAN single point with Bader charges (12 atoms, 432 k-points): 69 s on 4 vCPUs (Intel Xeon)."]}}